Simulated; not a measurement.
{"formula": "Sc4SnTe3", "space_group": "I4/mmm", "property": "electric field gradients and quadrupole couplings", "method": {"name": "r²SCAN+rVV10", "program": "dft", "known_error": "In our tests on 74 crystals, 83 quadrupole couplings of various elements lay typically 10% from the measured ones, and within 25% four times in five, though small ones can be far off."}, "notes": ["The gradients are for atoms at rest. Vzz is the tensor's principal value of largest size. A coupling is the size of eQVzz/h, for the isotope's tabulated quadrupole moment Q (Stone, IAEA, INDC(NDS)-0833, 2021). A site's number counts its element's sites in the structure's order.", "Spin–orbit coupling is left out, which can move the gradients at and beside Sn and Te. In our tests it moved some heavy elements' by next to nothing, and Bi's in Bi₂Se₃ by over half."], "caution": "Some of these results are doubtful; see the notes after them.", "structure": {"cell": {"a": 5.852, "c": 11.783}, "sites": [["Sc", "4c", 0, 0.5, 0], ["Sc", "4e", 0, 0, 0.2411], ["Sn", "2a", 0, 0, 0], ["Te", "2b", 0, 0, 0.5], ["Te", "4d", 0, 0.5, 0.25]], "relaxed_in": "r²SCAN+rVV10", "starting_structure": "a calculated one from the Alexandria database"}, "values": {"sites": {"Sc1": {"Vzz_1e21_V_per_m2": -2.87, "asymmetry": 0.11, "Vzz_axis": "at right angles to c (towards a neighbouring Sn)", "isotope": "45Sc", "quadrupole_coupling_size_MHz": 15.3, "highest_NQR_line_MHz": 3.27}, "Sc2": {"Vzz_1e21_V_per_m2": -1.21, "asymmetry": 0.0, "Vzz_axis": "along c (along its bonds to Sn and Te)", "isotope": "45Sc", "quadrupole_coupling_size_MHz": 6.45, "highest_NQR_line_MHz": 1.38}, "Sn": {"Vzz_1e21_V_per_m2": -4.48, "asymmetry": 0.0}, "Te1": {"Vzz_1e21_V_per_m2": 4.78, "asymmetry": 0.0}, "Te2": {"Vzz_1e21_V_per_m2": null}}}, "ground_state": {"method": "r²SCAN+rVV10", "program": "dft", "energy_above_hull_meV_per_atom": 39, "magnetic_order": "none"}, "notes_on_the_results": {"notes": ["In 10²¹ V/m², Vzz comes out as −0.08 (asymmetry 0.00) at Te2. That isn't given as a value, since it changes much with the k-points.", "At Sn and Te1, a coarser mesh of k-points may change the gradient by up to a quarter, or by 0.04 × 10²¹ V/m² where it is small."]}, "run_times": {"this_property": ["r²SCAN+rVV10 single point with electric field gradients, 2 runs (8 atoms): 17 s (972 k-points) and 25 s (2,025 k-points) on 16 vCPUs (Intel Xeon)."]}}